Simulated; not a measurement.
{"formula": "Co3Mn(PO4)4", "space_group": "Pm", "property": "refractive index and optical absorption", "method": {"name": "r²SCAN+U by independent particles, moved to HSE06's gap, without excitons, local fields, phonons or spin–orbit coupling", "program": "dft", "known_error": "We have no test on magnets, and in our tests on 54 other crystals with direct gaps over 1.2 eV, it missed the refractive index measured below the gap by 3% on average."}, "notes": ["The onsets share the error of HSE06's gap. In our tests on 44 magnetic insulators of 3d metals, HSE06 missed the measured gap, mostly an edge of absorption, by 0.7 eV on average, and was usually too wide.", "The remaining notes are on the crystal's structure and ground state.", "In our tests on oxides, the gap in r²SCAN with a U missed measured ones by 0.5 eV on average, and was about as often too wide as too narrow.", "r²SCAN+U can choose the wrong magnetic order, or give one to a crystal that really has none."], "caution": "Some of these results are doubtful; see the notes after them.", "values": {"refractive_index_at_long_wavelengths": 1.99, "electronic_permittivity": 3.97, "refractive_index_at_589_nm": 2.16, "refractive_index_at_589_nm_by_polarisation": {"along b": 2.04, "at 30° from a": 2.17, "at 30° from c": 2.27}, "birefringence_at_long_wavelengths": 0.189, "birefringence_at_589_nm": 0.225, "abbe_number": null, "onset_of_direct_absorption_at_1_per_μm_eV": 2.34, "onset_above_band_gap_eV": 0.13, "onset_of_direct_absorption_at_10_per_μm_eV": 2.74, "direct_absorption_at_589_nm_per_μm": 0, "efficiency_of_an_ideal_solar_cell_0.5_μm_thick_by_direct_absorption_percent": 14.0}, "structure": {"cell": {"a": 4.781, "b": 5.83, "c": 9.62, "beta": 90.06}, "sites": [["Co", "1a", 0, 0, 0], ["Co", "1a", 0.3885, 0, 0.5059], ["Co", "1b", 0.4974, 0.5, 0.9604], ["Mn", "1b", 0.8703, 0.5, 0.4511], ["P", "1a", 0.5622, 0, 0.8241], ["P", "1a", 0.8401, 0, 0.3217], ["P", "1b", 0.0602, 0.5, 0.138], ["P", "1b", 0.3352, 0.5, 0.6366], ["O", "1a", 0.1528, 0, 0.3502], ["O", "1a", 0.2482, 0, 0.8524], ["O", "1a", 0.6062, 0, 0.6668], ["O", "1a", 0.7926, 0, 0.1649], ["O", "1b", 0.1065, 0.5, 0.2953], ["O", "1b", 0.2958, 0.5, 0.7947], ["O", "1b", 0.651, 0.5, 0.6102], ["O", "1b", 0.7461, 0.5, 0.1099], ["O", "2c", 0.2122, 0.2939, 0.0686], ["O", "2c", 0.1862, 0.2925, 0.5686], ["O", "2c", 0.713, 0.2065, 0.8933], ["O", "2c", 0.6871, 0.2053, 0.3918]], "relaxed_in": "r²SCAN+U (U = 2.3 eV on Co and 1.7 eV on Mn)", "starting_structure": "a calculated one from the Materials Project"}, "ground_state": {"method": "r²SCAN+U", "program": "dft", "energy_above_hull_meV_per_atom": 45, "magnetic_order": "antiferromagnetic", "kind_of_order_is_decided_in_this_method": false}, "notes_on_the_results": {"notes": ["Every transition is moved up by 1.37 eV, which makes the least direct gap 2.34 eV, as in HSE06. The band gap in HSE06 is 2.21 eV, and without phonons nothing is absorbed between the two.", "The transition across r²SCAN+U's least direct gap is weak: its Kane energy 2|p|²/m is 0.09 eV, as a mean over polarisations. No transition at that point up to 3.0 eV higher has a mean Kane energy of 1 eV.", "Some polarisation reaches 1 per μm at 2.34 eV, and at 2.87 eV all of them do, a spread of 0.53 eV. The first polarisation lies nearly perpendicular to the bc plane and the last at 31° from c, 65° apart.", "Up to 9 eV, the mean ε₂, smoothed by 0.1 eV, has peaks of 2.9 at 3.3 eV, 2.3 at 5.2 eV and 2.0 at 6.0 eV.", "The mean index rises by 0.2081 from 656 to 486 nm, for an Abbe number of 5.6, which doesn't count, since the crystal absorbs at or near those wavelengths.", "Sunlight (AM1.5G) offers 10.4 mA/cm² above the band gap of 2.21 eV, of which a film 500 nm thick on a mirror, with no reflection at its front, absorbs 8.0 by direct transitions. With only the radiative loss of a perfect absorber with that gap, a film's efficiency would be 14.0%. That is as uncertain as the absorption near the edge.", "The shift exceeds the gap that it corrects, so the strength of the absorption near the edge is uncertain. Where that absorption is strong, the index is uncertain too, even at long wavelengths. In a magnet one shift for all transitions is crude, and those within an ion's own shell, which colour many such crystals, are missing."]}, "run_times": {"this_property": ["HSE06 single point with band energies (48 atoms, 18 k-points, bands at 6 k-points, spin-polarised): 1.8 min on 32 vCPUs (AMD EPYC).", "r²SCAN+U single point with independent-particle optics (48 atoms, 84 k-points, 42-point k-mesh for the optics, 346 bands, k·p interpolation between the k-points, spin-polarised): 3.5 min on 16 vCPUs (AMD EPYC).", "r²SCAN+U single point with independent-particle optics (48 atoms, 84 k-points, 1 k-point for the optics, 99 empty bands, spin-polarised): 3.5 min on 16 vCPUs (AMD EPYC).", "Together these used 2.8 vCPU-hours."]}}